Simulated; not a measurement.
{"formula": "Rb2Ti(PO4)2", "space_group": "P-3", "property": "refractive index and optical absorption", "method": {"name": "r²SCAN by independent particles, moved to HSE06's gap, without excitons, local fields, phonons or spin–orbit coupling", "program": "dft", "known_error": "In our tests on 54 crystals with direct gaps over 1.2 eV, it missed the refractive index measured below the gap by 3% on average, while Abbe numbers were about a quarter too high, and absorption near the edge was often only half the measured."}, "notes": ["The onsets share the error of HSE06's gap. In our tests on 35 oxides of early transition metals to which it gave over 4 eV, HSE06's gap was always wider than the measured one, mostly an edge of absorption, by 1.0 eV on average.", "The remaining notes are on the crystal's structure and ground state.", "In a wide-gap oxide of Ti, V, Nb, Ta, Mo or W, the gap in r²SCAN is typically 0 to 15% below the measured edge of absorption, by our tests."], "structure": {"cell": {"a": 5.114, "c": 9.168}, "sites": [["Rb", "2d", "1/3", "2/3", 0.3479], ["Ti", "1a", 0, 0, 0], ["P", "2d", "1/3", "2/3", 0.8222], ["O", "2d", "1/3", "2/3", 0.6568], ["O", "6g", 0.0988, 0.3496, 0.8782]], "relaxed_in": "r²SCAN", "starting_structure": "a calculated one, made by putting other elements into a structure from the Materials Project or the Crystallography Open Database and relaxing it with the learned potential PET-OMat"}, "values": {"refractive_index_at_long_wavelengths": 1.69, "electronic_permittivity": 2.87, "refractive_index_at_589_nm": 1.73, "refractive_index_at_589_nm_by_polarisation": {"across c": 1.74, "along c": 1.71}, "birefringence_at_long_wavelengths": 0.025, "birefringence_at_589_nm": 0.029, "abbe_number": 26, "onset_of_direct_absorption_at_1_per_μm_eV": 4.6, "onset_above_band_gap_eV": 0.06, "onset_of_direct_absorption_at_10_per_μm_eV": 4.76, "direct_absorption_at_589_nm_per_μm": 0, "efficiency_of_an_ideal_solar_cell_0.5_μm_thick_by_direct_absorption_percent": 0.0}, "ground_state": {"method": "r²SCAN", "program": "dft", "energy_above_hull_meV_per_atom": 1, "magnetic_order": "none"}, "notes_on_the_results": {"notes": ["Every transition is moved up by 1.26 eV, which makes the least direct gap 4.55 eV, as in HSE06. That is also its band gap, to within 0.02 eV.", "The transition across r²SCAN's least direct gap, at A, is forbidden or nearly so: its Kane energy 2|p|²/m is under 0.01 eV. The first transition at that point whose mean Kane energy is 1 eV or more lies 0.26 eV higher.", "The polarisations' onsets lie close together: their spread, from where one reaches 1 per μm to where all do, is 0.03 eV.", "Up to 12 eV, the mean ε₂, smoothed by 0.1 eV, has 5 peaks, of which the lowest in energy and the most prominent are 4.8 at 5.1 eV, 1.2 at 6.3 eV, 1.5 at 7.2 eV and 3.2 at 8.7 eV."]}, "run_times": {"this_property": ["HSE06 single point with band energies (13 atoms, 32 k-points, bands at 1 k-point): 33 s on 16 vCPUs (Intel Xeon).", "r²SCAN single point with independent-particle optics (13 atoms, 75 k-points, 92 bands, k·p interpolation between the k-points): 27 s on 4 vCPUs (Intel Xeon).", "r²SCAN single point with independent-particle optics (13 atoms, 75 k-points, 1 k-point for the optics, 27 empty bands): 13 s on 4 vCPUs (Intel Xeon).", "Together these used 11 vCPU-minutes."]}}